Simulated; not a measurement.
{"formula": "AgCd2InSe4", "space_group": "I-42m", "property": "point defect", "of": {"defect": "In on Cd's site"}, "method": {"name": "HSE06 supercell at one k-point, with the atoms held where r²SCAN+rVV10 left them after a search in PBEsol, and corrected for its size", "program": "VASP 6.6.1, with our DFT code for the band gap and the permittivities, and pydefect 0.10.1 for the correction", "known_error": "This sort of defect wasn't checked systematically, but donors' levels deeper than 0.1 eV were 0.3 eV from measured ones on average, and anion vacancies' 0.5 eV."}, "notes": ["Charges from +1 to −1 were calculated, in a supercell of 48 atoms whose images lie 11.4 Å apart. There, at one mean-value k-point, away from Γ, VASP relaxed ten defect structures with PBEsol, and then, with r²SCAN+rVV10, the best at each charge that the defect held. A relaxation stops, often at its first step in the second functional, once it is predicted to gain under 4 meV more in the first or 8 meV in the second, and that gain is counted. One that runs out of steps may have up to 50 meV left. The size correction (after Kumagai and Oba) uses a static permittivity of 10.4 to 10.6 by axis.", "Only the nearest neighbours are listed, so longer bonds may be left out.", "A shallow level's depth isn't the hybrid's own, since the model takes its mass and permittivity from the study in r²SCAN.", "The remaining notes are on the crystal's structure and ground state.", "r²SCAN+rVV10 puts Cu's and Ag's filled d levels too high, so such a compound's gap is typically 0.6 to 1.1 eV too narrow, and can close."], "structure": {"cell": {"a": 6.115, "c": 11.978}, "sites": [["Ag", "2a", 0, 0, 0], ["Cd", "4d", 0, 0.5, 0.25], ["In", "2b", 0, 0, 0.5], ["Se", "8i", 0.2468, 0.2468, 0.3769]], "relaxed_in": "r²SCAN+rVV10", "starting_structure": "a calculated one from the Alexandria database"}, "values": {"host_band_gap_eV": 1.19, "stable_charges": [1, 0], "transition_levels": [{"charges": "+1/0", "above_valence_band_eV": 1.18, "below_conduction_band_eV": 0.01, "kind": "shallow donor"}]}, "ground_state": {"method": "r²SCAN+rVV10", "program": "our DFT code", "energy_above_hull_meV_per_atom": 1, "magnetic_order": "none"}, "notes_on_the_results": {"notes": ["VASP then ran HSE06 on two of the defect's structures and on the perfect cell, with the atoms held. Those are the states that were stable in r²SCAN or might become so, and the hybrid hasn't tested any other charge. The valence-band top is the perfect cell's highest level, moved by r²SCAN's step from its k-point to the true top, and the gap of 1.2 eV is HSE06's by our DFT code.", "As the Fermi level rises through the gap, the defect's charge goes from +1 to 0. (+1/0) is shallow: no deeper state of its electron was found, and a hydrogen-like model with a calculated band mass of 0.1 free-electron masses binds it by roughly 0.013 eV. No negative state was found to be stable in the gap.", "Counting from the valence-band top, the study from r²SCAN+rVV10's energies, in the same gap, has (+1/0) shallow, about 0.013 eV from the conduction-band bottom by a hydrogen-like model.", "At a charge of +1, it has 4 Se at 2.60 Å, where Cd had 4 Se at 2.64 Å.", "At a charge of −1 the extra electrons spread widely from each of the search's usual starting structures that settled in PBEsol, whose conduction band lies too low. So four distorted starting structures were relaxed again at a k-point where that band lies 0.62 eV higher. The lowest structure that kept those electrons localised was relaxed in r²SCAN+rVV10 at the usual k-point, and kept them there too."]}, "run_times": {"this_property": ["Our DFT code, r²SCAN single point, 2 runs (8 atoms): 6 s (75 k-points) and 12 s (200 k-points) on 4 vCPUs (Intel Xeon 6975P-C).", "Our DFT code, r²SCAN single point with band energies, 3 runs (8 atoms): from 8 s (75 k-points, bands at 4 k-points) to 14 s (5×5×5 k-mesh, bands at 70 k-points) on 4 vCPUs, summing to 31 s.", "Our DFT code, HSE06 single point (8 atoms, 75 k-points): 36 s on 16 vCPUs (AMD EPYC).", "Our DFT code, r²SCAN DFPT Γ-point phonons, permittivity and Born charges with their ground state (8 atoms, 200 k-points, further k-points of its own for the field's response): 4.3 min on 4 vCPUs (Intel Xeon 6975P-C).", "pydefect, finite-size charge corrections, 12 runs: 2 to 3 s each on 4 vCPUs, summing to 25 s.", "Its runs, timed or not, include those on the perfect crystal, and the semilocal search for the defect's structures."]}}